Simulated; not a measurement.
{"formula": "V2CrPd8", "space_group": "C2/m", "property": "Bader charges", "method": {"name": "r²SCAN, with Bader's analysis of the density", "program": "our DFT code", "known_error": "In our tests on over 100 crystals, our DFT code's and VASP's mean charges of an element differed by 0.01 e in the median, and by about 0.3 e at most, in perchlorates, where our DFT code's match a calculation with all the electrons."}, "notes": ["Sites are numbered by element in the order of the structure's list, and are given only where an element's atoms differ by 0.05 e or more.", "A Bader charge is not an oxidation state: in a salt it's usually smaller, and in an alloy it also counts how the atoms share the space.", "Our own script averages the atoms' charges, and gives any maximum of the density on a bond between two like atoms of a non-metal or metalloid to those atoms.", "Electrons between the atoms, as in an electride, count as an atom's unless the density has a maximum there.", "The remaining notes are on the crystal's structure and ground state.", "r²SCAN puts the magnetic metals Cr, Fe and Co too low in energy beside many of their compounds, so one that has been made can seem unstable, most of all where that element is among its competing phases.", "r²SCAN can give a metal moments that are too large, or that the real one lacks, and can choose the wrong order."], "values": {"mean_charges_e": {"V": 1.22, "Cr": 0.98, "Pd": -0.43}, "charges_of_unlike_sites_e": {"Pd1": -0.46, "Pd2": -0.41, "Pd3": -0.51, "Pd4": -0.33}, "mean_basin_volumes_Å3": {"V": 10.1, "Cr": 10.9, "Pd": 16.3}}, "structure": {"cell": {"a": 13.849, "b": 3.936, "c": 6.169, "beta": 106.55}, "sites": [["V", "4i", 0.2754, 0, 0.3532], ["Cr", "2a", 0, 0, 0], ["Pd", "4i", 0.0985, 0, 0.4575], ["Pd", "4i", 0.1808, 0, 0.9169], ["Pd", "4i", 0.3562, 0, 0.8007], ["Pd", "4i", 0.4543, 0, 0.2705]], "relaxed_in": "r²SCAN", "starting_structure": "a calculated one from the Alexandria database"}, "ground_state": {"method": "r²SCAN", "program": "our DFT code", "energy_above_hull_meV_per_atom": 19, "magnetic_order": "ferrimagnetic", "kind_of_order_is_decided_in_this_method": false}, "run_times": {"this_property": ["Our DFT code, r²SCAN single point with Bader charges (11 atoms, 640 k-points, spin-polarised): 1.8 min on 16 vCPUs (Intel Xeon)."]}}